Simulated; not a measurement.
{"formula": "ScHfTi2Sb2", "space_group": "I4mm", "property": "magnetic ground state among collinear orders", "method": {"name": "r²SCAN", "program": "dft", "known_error": "On metals with no moment on V to Ni or in an f shell in our tests, it told rightly whether a magnet has a net moment or is an antiferromagnet in 4 of 7, gave moments to 7 of 18 that have no magnetic order, and made weak magnets' moments several times too large. Its competing phases and elements may have used any of our builds. Put on one zero, their energies agreed within 0.13 meV per atom in nine of ten, but about one magnetic run in fifty ended in another state."}, "notes": ["The moments are spins alone, and a site's is that within a sphere whose radius is about 0.4 of its atom's shortest bond.", "The values with spin–orbit coupling rest on a further run, with no atom moved and the spins started along c. All the others leave it out.", "r²SCAN can give a metal moments that are too large, or that the real one lacks, and can choose the wrong order."], "caution": "Some of these results are doubtful; see the notes after them.", "values": {"magnetic_order": "antiferromagnetic", "kind_of_order_is_decided_in_this_method": true, "net_moment_μB_per_formula_unit": 0.0, "site_moments_μB": {"Hf": [0.03, -0.03, 0.0], "Ti": [0.76, -0.76]}, "with_spin_orbit": {"sizes_of_spin_moments_μB": {"Ti": 0.76}}, "without_it_on_the_same_k_points": {"sizes_of_spin_moments_μB": {"Ti": 0.76}}, "list_of_orders": [{"order": "the ground state's order (spins opposed in 1/4 of the Ti–Ti pairs at 2.85 Å and all at 7.64 Å)", "energy_meV_per_magnetic_atom": -15.5}, {"order": "spins opposed in 1/4 of the Ti–Ti pairs at 2.85 Å and half at 7.64 Å", "energy_meV_per_magnetic_atom": -13.1}, {"order": "spins opposed in 1/4 of the Ti–Ti pairs at 2.85 Å and none at 7.64 Å", "energy_meV_per_magnetic_atom": -12.0}, {"order": "spins opposed in half of the Ti–Ti pairs at 2.85 Å and half at 7.64 Å", "energy_meV_per_magnetic_atom": -11.5}, {"order": "parallel spins", "energy_meV_per_magnetic_atom": 0}]}, "structure": {"cell": {"a": 4.02, "c": 15.302}, "sites": [["Sc", "2a", 0, 0, 0], ["Hf", "2a", 0, 0, 0.3491], ["Ti", "4b", 0, 0.5, 0.1769], ["Sb", "2a", 0, 0, 0.5415], ["Sb", "2a", 0, 0, 0.8105]], "relaxed_in": "r²SCAN", "starting_structure": "a calculated one, made by putting other elements into a structure from the Materials Project or the Crystallography Open Database and relaxing it with the learned potential PET-OMat"}, "ground_state": {"method": "r²SCAN", "program": "dft", "energy_above_hull_meV_per_atom": 6}, "notes_on_the_results": {"notes": ["By their coarse meshes of k-points, the list's energies can be several meV off.", "Spins are opposed in 1/4 of the Ti–Ti pairs at 2.84 Å and in half at 4.02 Å.", "This is the lowest state found from 12 collinear starts. The list's distances and energies, per Ti, are from rougher runs with fewer k-points, on the structure relaxed from parallel spins. With the two compared states relaxed and with the full k-points, this state lies 15.9 meV per Ti below parallel spins. The list leaves out further states, from −6.3 up.", "In its magnetic order, a distortion shifts atoms by up to 0.02 Å, which is averaged out in the structure that is given."]}}